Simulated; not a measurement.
{"formula": "YHf4Rh5", "space_group": "P4/mmm", "property": "plasma frequency and Fermi velocity", "method": {"name": "r²SCAN", "program": "The DFT code and BoltzTraP2 26.3.1", "known_error": "In our tests on 28 metals, its plasma frequencies missed the measured ones by 13% in the median and were mostly too high, most of all in the magnets Fe and FeSn, at 1.7 and 2.6 times the measured."}, "notes": ["BoltzTraP2 interpolated the bands from 1936 irreducible k-points. The sums over the Fermi surface are at 300 K, without spin–orbit coupling. The plasma frequency is Drude's, unscreened. All electrons are taken to have one mean free path λ, which isn't calculated. Correlations that make electrons heavier are left out."], "structure": {"cell": {"a": 3.259, "c": 16.865}, "sites": [["Y", "1a", 0, 0, 0], ["Hf", "2g", 0, 0, 0.2095], ["Hf", "2g", 0, 0, 0.4043], ["Rh", "1d", 0.5, 0.5, 0.5], ["Rh", "2h", 0.5, 0.5, 0.1246], ["Rh", "2h", 0.5, 0.5, 0.3116]], "relaxed_in": "r²SCAN", "starting_structure": "a calculated one from the Alexandria database"}, "values": {"plasma_frequency_eV": 4.51, "rms_fermi_velocity_1e5_m_per_s": 4.64, "resistivity_times_mean_free_path_1e-16_ohm_m2": 12.0, "lowest_plasma_frequency_eV": 1.81, "highest_plasma_frequency_eV": 5.37, "resistivity_times_mean_free_path_along_best_axis_1e-16_ohm_m2": 8.55, "resistivity_times_mean_free_path_along_worst_axis_1e-16_ohm_m2": 59.1}, "ground_state": {"method": "r²SCAN", "program": "dft", "energy_above_hull_meV_per_atom": 26, "magnetic_order": "none"}, "notes_on_the_results": {"notes": ["The plasma frequency is 5.37 eV in the ab plane and 1.81 along c, with a root mean square of 4.51. On their own k-mesh, these sums have 0.65 states per eV and atom at the Fermi level.", "The resistivity times λ is 8.55 × 10⁻¹⁶ Ω m² in the ab plane and 59.1 along c, with a harmonic mean of 12.0."]}, "run_times": {"this_property": ["r²SCAN single point with band energies (10 atoms, 288 k-points, bands at 56 k-points): 22 s on 4 vCPUs (AMD EPYC).", "r²SCAN single point with band energies, 9 runs (10 atoms, 288 k-points): from 14 s (bands at 128 k-points) to 40 s (bands at 968 k-points) on 16 vCPUs (AMD EPYC), summing to 4.1 min.", "BoltzTraP2, band interpolation and Boltzmann transport, 5 runs (10 atoms, 10 bands): from 8 s (56 irreducible k-points) to 40 s (1,936 irreducible k-points) on 4 vCPUs (AMD EPYC), summing to 78 s.", "Together these used 72 vCPU-minutes."]}}